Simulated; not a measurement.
{"formula": "Cd2InPaO6", "space_group": "R3", "property": "Bader charges", "method": {"name": "r²SCAN, with Bader's analysis of the density", "program": "our DFT code", "known_error": "In our tests on over 100 crystals, our DFT code's and VASP's mean charges of an element differed by 0.01 e in the median, and by about 0.3 e at most, in perchlorates, where our DFT code's match a calculation with all the electrons."}, "notes": ["A Bader charge is not an oxidation state: in a salt it's usually smaller, and in an alloy it also counts how the atoms share the space.", "Our own script averages the atoms' charges, and gives any maximum of the density on a bond between two like atoms of a non-metal or metalloid to those atoms.", "The values leave out spin–orbit coupling.", "The remaining notes are on the crystal's structure and ground state.", "Few compounds of Pa have been made, so a missing competing phase is likelier than usual.", "Where empty 5f levels set the gap, that in r²SCAN can be far narrower than a hybrid functional's, and we haven't tested it against measurement.", "With spin–orbit coupling a gap in r²SCAN is usually too narrow, so it needn't be nearer the real one than the gap without."], "values": {"mean_charges_e": {"Cd": 1.3, "In": 2.0, "Pa": 2.95, "O": -1.26}, "mean_basin_volumes_Å3": {"Cd": 15.2, "In": 11.7, "Pa": 15.6, "O": 13.6}}, "structure": {"cell": {"a": 5.678, "c": 14.945}, "sites": [["Cd", "3a", 0, 0, 0], ["Cd", "3a", 0, 0, 0.4992], ["In", "3a", 0, 0, 0.7191], ["Pa", "3a", 0, 0, 0.2185], ["O", "9b", 0.051, 0.6977, 0.2912], ["O", "9b", 0.0525, 0.3516, 0.7909]], "relaxed_in": "r²SCAN", "starting_structure": "a calculated one from the Alexandria database"}, "ground_state": {"method": "r²SCAN", "program": "our DFT code", "energy_above_hull_meV_per_atom": 52, "magnetic_order": "none"}, "run_times": {"this_property": ["Our DFT code, r²SCAN single point with Bader charges (10 atoms, 320 k-points): 38 s on 4 vCPUs (Intel Xeon)."]}}